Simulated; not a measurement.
{"material": "amorphous Si₄₅B₃₃Al₂₂ oxide", "family": "silicate glasses and oxynitrides", "design": {"base": "Si", "second": "B", "second_percent": 33, "third": "Al", "third_percent": 22, "fourth": null, "fourth_percent": 0, "nitrogen": 0}, "nominal_atomic_percent": {"Al": 8.07, "B": 12.11, "O": 63.3, "Si": 16.51}, "method": "One cell of this glass, which learned potentials quenched from the melt and DFT then relaxed. One cell's values scatter about the glass's. Springs kept the hot anions from pairing. So fast a quench leaves more disorder than a real glass has, and the composition may really crystallise or unmix. VASP then calculated the cells in r²SCAN+rVV10 at one k-point, without spin. A cell counts as relaxed if no force is over 0.15 eV/Å. A learned potential proposes how the ions follow a strain or a field, and directions in which it slides are pinned. That can leave one cell's modulus a fifth too high. The moduli are Voigt's averages, an upper bound. Neighbours are counted within 1.32 times the cation's usual distance to its three nearest anions, and their means are over the cations. The mean bond length averages each kind of bond's median. The formation energy is from the elements' crystals and molecules, whose runs had their own cutoff and k-meshes, with no correction. The electrons' responses are plain r²SCAN's. The spectrum is of independent electrons on a finer mesh, with the empty bands raised by HSE06's shift. Tauc's line is fitted where α is 30,000 to 200,000 per cm, and no gap is given where it ends well below the cells' lowest transitions. The index is at 633 nm, from ε∞ in a finite field, with that spectrum's dispersion.", "check_against_measurements": {"summary": "Against measurements on dense films and bulk glasses of oxides and oxynitrides, this method's mean error, and its root-mean-square error in a change, were: density 1% low and 5% (45 cases); Young's modulus 18% low and 21% (29 cases); index 1% high and 3% (34 cases); dielectric constant κ 3% low and 37% (76 cases); Tauc gap 13% low and 23% (31 cases, and 1 with no value). Over amorphous materials of all sorts, they were 1% high and 2% for 50 bond lengths, and 1% high and 13% for 53 coordination numbers. No formation energy or thermal conductivity was compared.", "properties": {"density": {"bar": "met", "least_change_taken_as_resolved": "12%"}, "Young's modulus": {"bar": "missed, with an error in a change of 21% (23% among films), against a bar of 11% and 64% for predicting no change", "least_change_taken_as_resolved": "26%"}, "refractive index": {"bar": "missed, with an error in a change of 4.1% among films, against a bar of 3.5% and 19% for predicting no change", "least_change_taken_as_resolved": "7%"}, "dielectric constant κ": {"bar": "missed, with an error in a change of 37% (45% among films), against a bar of 15% and 90% for predicting no change", "least_change_taken_as_resolved": "57%"}, "Tauc gap": {"bar": "missed, with an error in a change of 23%, against a bar of 9% and 39% for predicting no change", "least_change_taken_as_resolved": "26%"}, "mean bond length": {"bar": "missed, with an error in a change of 2.7% among films, against a bar of 2% and 22% for predicting no change", "least_change_taken_as_resolved": "4%"}, "mean coordination number": {"bar": "missed, with an error in a change of 13% (15% among films), against a bar of 10% and 69% for predicting no change", "least_change_taken_as_resolved": "17%"}}}, "atoms_in_the_cell": {"Al": 8, "B": 12, "O": 62, "Si": 16}, "density_g_per_cm3": 2.324, "youngs_modulus_gpa": 69.195, "mean_coordination": 3.722, "mean_bond_length_angstrom": 1.593, "formation_energy_ev_per_atom": -2.843, "static_dielectric_constant": 4.404, "refractive_index": 1.517, "tauc_gap_ev": 6.972, "bulk_modulus_gpa": 43.478, "shear_modulus_gpa": 28.02, "electronic_dielectric_constant": 2.274, "hse06_gap_between_levels_at_gamma_ev": 6.604, "failures": [], "structure_from_the_learned_potential": {"cubic_cell_side_angstrom": 10.856, "positions_angstrom": {"Al": [[10.498, 3.659, 4.705], [5.805, 7.645, 6.809], [6.7, 3.253, 7.09], [2.302, 0.186, 8.585], [1.709, 5.863, 4.999], [1.641, 9.115, 0.473], [6.246, 5.422, 5.389], [0.091, 6.902, 3.185]], "B": [[4.473, 8.886, 3.732], [7.906, 3.342, 1.224], [1.314, 2.921, 9.026], [10.518, 9.97, 7.636], [10.365, 3.278, 7.672], [6.228, 6.045, 2.664], [8.567, 10.375, 3.759], [1.633, 1.476, 4.353], [0.568, 7.07, 9.891], [9.5, 5.078, 1.809], [2.811, 7.514, 2.709], [8.961, 5.113, 6.616]], "O": [[5.348, 3.864, 6.086], [2.993, 1.512, 4.494], [0.863, 6.249, 0.091], [6.944, 7.555, 8.045], [2.403, 4.467, 1.201], [2.529, 8.139, 1.563], [4.11, 3.068, 10.522], [4.025, 7.655, 3.348], [0.869, 10.493, 1.41], [6.809, 2.579, 1.508], [8.093, 0.957, 9.689], [0.231, 8.645, 3.209], [4.371, 3.192, 2.288], [1.028, 0.288, 3.972], [5.936, 5.276, 3.717], [0.886, 10.526, 7.761], [9.685, 6.353, 2.179], [1.916, 1.764, 9.401], [9.349, 10.694, 7.804], [1.908, 6.655, 3.351], [9.077, 2.871, 4.203], [3.693, 4.19, 8.136], [5.094, 0.546, 5.69], [0.248, 6.528, 8.675], [0.673, 8.387, 10.108], [0.116, 5.338, 4.342], [5.17, 5.394, 9.859], [1.166, 6.971, 6.201], [10.604, 4.311, 1.418], [7.671, 2.082, 6.345], [10.635, 1.311, 10.62], [5.658, 5.776, 1.447], [5.663, 7.925, 10.409], [8.375, 9.036, 4.052], [0.845, 3.07, 7.736], [4.833, 9.013, 6.709], [7.628, 4.803, 6.478], [6.103, 3.221, 8.695], [9.497, 2.872, 8.614], [8.687, 3.048, 0.165], [7.984, 9.273, 9.65], [2.836, 4.767, 5.643], [9.544, 10.744, 2.884], [8.257, 4.484, 1.91], [9.442, 6.339, 6.706], [7.813, 0.452, 4.358], [0.951, 2.595, 4.632], [7.582, 6.548, 10.404], [10.319, 8.671, 7.274], [3.893, 0.219, 8.005], [0.982, 3.849, 9.946], [6.523, 2.735, 4.069], [6.573, 10.663, 7.825], [4.907, 6.141, 6.543], [7.047, 7.153, 2.742], [5.793, 9.132, 3.927], [6.831, 7.215, 5.362], [2.233, 1.885, 1.145], [9.91, 4.013, 6.548], [3.603, 9.9, 3.951], [5.145, 0.907, 3.006], [2.188, 10.512, 10.332]], "Si": [[5.726, 2.401, 2.713], [10.799, 7.157, 7.203], [7.964, 10.577, 8.657], [7.826, 2.029, 4.746], [0.989, 4.701, 0.46], [5.101, 10.549, 7.087], [9.274, 1.985, 9.999], [7.122, 7.921, 9.575], [1.328, 0.932, 0.186], [7.053, 8.129, 4.013], [0.218, 10.222, 2.937], [3.317, 3.132, 1.082], [4.242, 0.508, 4.308], [4.052, 4.712, 6.646], [4.808, 3.919, 9.337], [5.983, 6.361, 10.852]]}}, "structure_relaxed_by_dft": {"cubic_cell_side_angstrom": 10.848, "positions_angstrom": {"Al": [[10.487, 3.659, 4.699], [5.798, 7.628, 6.814], [6.7, 3.241, 7.098], [2.309, 0.185, 8.583], [1.71, 5.845, 4.977], [1.627, 9.113, 0.469], [6.235, 5.407, 5.398], [0.089, 6.908, 3.188]], "B": [[4.475, 8.873, 3.725], [7.896, 3.353, 1.228], [1.32, 2.924, 9.023], [10.524, 9.974, 7.612], [10.361, 3.28, 7.666], [6.225, 6.025, 2.67], [8.568, 10.361, 3.758], [1.636, 1.486, 4.357], [0.556, 7.075, 9.87], [9.485, 5.098, 1.802], [2.812, 7.504, 2.69], [8.954, 5.112, 6.602]], "O": [[5.345, 3.853, 6.1], [3.0, 1.516, 4.5], [0.864, 6.251, 0.073], [6.941, 7.523, 8.045], [2.396, 4.475, 1.211], [2.526, 8.135, 1.547], [4.102, 3.072, 10.528], [4.028, 7.644, 3.331], [0.868, 10.491, 1.405], [6.804, 2.583, 1.521], [8.088, 0.957, 9.688], [0.245, 8.645, 3.219], [4.364, 3.194, 2.303], [1.028, 0.3, 3.969], [5.925, 5.26, 3.726], [0.901, 10.528, 7.745], [9.683, 6.375, 2.167], [1.916, 1.759, 9.401], [9.352, 10.696, 7.798], [1.904, 6.651, 3.342], [9.064, 2.876, 4.203], [3.677, 4.178, 8.14], [5.104, 0.537, 5.684], [0.227, 6.535, 8.653], [0.65, 8.396, 10.095], [0.107, 5.334, 4.321], [5.17, 5.389, 9.843], [1.167, 6.953, 6.178], [10.587, 4.319, 1.415], [7.674, 2.076, 6.353], [10.624, 1.322, 10.616], [5.648, 5.773, 1.448], [5.669, 7.918, 10.401], [8.376, 9.021, 4.056], [0.848, 3.07, 7.733], [4.831, 9.001, 6.719], [7.621, 4.791, 6.48], [6.089, 3.201, 8.695], [9.485, 2.884, 8.606], [8.673, 3.062, 0.162], [7.997, 9.257, 9.63], [2.837, 4.753, 5.628], [9.54, 10.732, 2.875], [8.239, 4.501, 1.911], [9.427, 6.342, 6.68], [7.818, 0.447, 4.362], [0.952, 2.605, 4.635], [7.585, 6.531, 10.406], [10.32, 8.679, 7.225], [3.901, 0.235, 8.003], [0.988, 3.848, 9.944], [6.507, 2.721, 4.083], [6.578, 10.656, 7.819], [4.894, 6.129, 6.547], [7.055, 7.129, 2.75], [5.798, 9.116, 3.917], [6.818, 7.2, 5.365], [2.23, 1.888, 1.154], [9.914, 4.02, 6.536], [3.604, 9.886, 3.958], [5.137, 0.899, 2.998], [2.187, 10.501, 10.322]], "Si": [[5.718, 2.398, 2.719], [10.789, 7.159, 7.175], [7.969, 10.572, 8.651], [7.819, 2.022, 4.752], [0.983, 4.709, 0.461], [5.105, 10.542, 7.086], [9.262, 1.998, 9.995], [7.133, 7.905, 9.572], [1.33, 0.938, 0.182], [7.057, 8.114, 4.015], [0.227, 10.223, 2.935], [3.309, 3.138, 1.097], [4.242, 0.506, 4.307], [4.039, 4.696, 6.647], [4.798, 3.909, 9.337], [5.981, 6.351, 10.845]]}}, "run_times": ["melt and quench on the learned potential PET-MAD-S 1.6 (with VASP's single points, to correct its pressure), 6 runs (98 to 101 atoms): 2,856 to 4,295 s each on 4 vCPUs (Intel Xeon).", "r²SCAN+rVV10 relaxation in VASP, 6 runs (98 to 101 atoms): 177 to 959 s each on 16 vCPUs (AMD EPYC, Intel Xeon).", "r²SCAN response to a field in VASP, 4 runs (98 to 101 atoms): 619 to 1,668 s each on 16 vCPUs (AMD EPYC, Intel Xeon).", "r²SCAN response to a field in VASP (again, by damped steps, as the Born charges had missed their sum rule), 2 runs (98 to 101 atoms): 1,639 to 2,380 s each on 16 vCPUs (AMD EPYC).", "r²SCAN+rVV10 force constants in VASP, 4 runs (98 to 101 atoms): 533 to 668 s each on 16 vCPUs (AMD EPYC).", "r²SCAN+rVV10 elastic constants in VASP, 6 runs (98 to 101 atoms): 648 to 1,191 s each on 16 vCPUs (AMD EPYC, Intel Xeon).", "HSE06 levels in VASP, 4 runs (98 to 101 atoms): 82 to 131 s each on 16 vCPUs (AMD EPYC, Intel Xeon).", "r²SCAN optical spectrum in VASP, 4 runs (98 to 101 atoms): 412 to 706 s each on 16 vCPUs (AMD EPYC, Intel Xeon)."]}